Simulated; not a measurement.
{"material": "amorphous In₄₀Zn₃₇Zr₂₃ oxide", "family": "amorphous oxide semiconductors", "design": {"base": "Zn", "second": "Zr", "second_percent": 23, "third": "In", "third_percent": 40, "fourth": null, "fourth_percent": 0}, "nominal_atomic_percent": {"In": 16.46, "O": 58.85, "Zn": 15.23, "Zr": 9.47}, "method": "One cell of this glass, which learned potentials quenched from the melt and DFT then relaxed. One cell's values scatter about the glass's. Springs kept the hot anions from pairing. So fast a quench leaves more disorder than a real glass has, and the composition may really crystallise or unmix. VASP then calculated the cells in r²SCAN+rVV10 at one k-point, without spin. A cell counts as relaxed if no force is over 0.15 eV/Å. A learned potential proposes how the ions follow a strain or a field, and directions in which it slides are pinned. That can leave one cell's modulus a fifth too high. The moduli are Voigt's averages, an upper bound. Neighbours are counted within 1.32 times the cation's usual distance to its three nearest anions, and their means are over the cations. The mean bond length averages each kind of bond's median. The formation energy is from the elements' crystals and molecules, whose runs had their own cutoff and k-meshes, with no correction. The electrons' responses are plain r²SCAN's. ε∞ is from our DFT code, by perturbation theory on a 3×3×3 mesh, with the cells as VASP had relaxed them. The ions' part of κ is VASP's, with Born charges from a finite field at one k-point. The spectrum is VASP's, of independent electrons on a 3×3×3 mesh, with the empty bands raised by HSE06's shift. Tauc's line is fitted where α is 30,000 to 200,000 per cm, and no gap is given where it ends well below the cells' lowest transitions. The index is at 633 nm, from our DFT code's ε∞, with that spectrum's dispersion.", "check_against_measurements": {"summary": "Against measurements on dense films and bulk glasses of oxides and oxynitrides, this method's mean error, and its root-mean-square error in a change, were: density 1% low and 5% (45 cases); Young's modulus 18% low and 21% (29 cases); index 1% high and 3% (34 cases); dielectric constant κ 3% low and 37% (76 cases); Tauc gap 13% low and 23% (31 cases, and 1 with no value). Over amorphous materials of all sorts, they were 1% high and 2% for 50 bond lengths, and 1% high and 13% for 53 coordination numbers. No formation energy or thermal conductivity was compared. Those cases had ε∞ from VASP's finite field at one k-point, so the index and κ with our DFT code's ε∞ haven't been compared with measurements.", "properties": {"density": {"bar": "met", "least_change_taken_as_resolved": "12%"}, "Young's modulus": {"bar": "missed, with an error in a change of 21% (23% among films), against a bar of 11% and 64% for predicting no change", "least_change_taken_as_resolved": "26%"}, "refractive index": {"bar": "missed, with an error in a change of 4.1% among films, against a bar of 3.5% and 19% for predicting no change", "least_change_taken_as_resolved": "7%"}, "dielectric constant κ": {"bar": "missed, with an error in a change of 37% (45% among films), against a bar of 15% and 90% for predicting no change", "least_change_taken_as_resolved": "57%"}, "mean bond length": {"bar": "missed, with an error in a change of 2.7% among films, against a bar of 2% and 22% for predicting no change", "least_change_taken_as_resolved": "4%"}, "mean coordination number": {"bar": "missed, with an error in a change of 13% (15% among films), against a bar of 10% and 69% for predicting no change", "least_change_taken_as_resolved": "17%"}}}, "atoms_in_the_cell": {"In": 16, "O": 57, "Zn": 15, "Zr": 9}, "density_g_per_cm3": 6.215, "youngs_modulus_gpa": 113.175, "mean_coordination": 5.25, "mean_bond_length_angstrom": 2.096, "formation_energy_ev_per_atom": -2.202, "static_dielectric_constant": 18.984, "refractive_index": 2.162, "bulk_modulus_gpa": 116.631, "shear_modulus_gpa": 42.284, "electronic_dielectric_constant": 4.474, "hse06_gap_between_levels_at_gamma_ev": 2.822, "failures": [], "structure_from_the_learned_potential": {"cubic_cell_side_angstrom": 10.684, "positions_angstrom": {"In": [[7.017, 6.915, 3.485], [3.969, 3.816, 8.351], [8.259, 4.106, 4.985], [0.403, 4.992, 7.06], [3.346, 6.778, 9.516], [5.143, 1.716, 0.374], [7.96, 2.753, 1.519], [0.491, 8.506, 0.298], [10.071, 2.85, 9.18], [1.595, 9.704, 4.039], [9.253, 5.629, 1.5], [7.764, 0.543, 6.234], [8.38, 10.544, 0.697], [0.239, 6.838, 4.705], [3.069, 6.739, 2.369], [6.036, 9.232, 8.771]], "O": [[1.761, 3.012, 4.737], [9.923, 0.887, 10.374], [8.805, 1.61, 7.993], [6.957, 6.15, 1.395], [4.763, 2.29, 4.086], [10.316, 1.905, 2.332], [8.803, 9.725, 4.895], [6.117, 3.918, 9.322], [8.93, 4.054, 2.865], [10.308, 4.696, 4.957], [7.138, 1.44, 10.554], [7.17, 8.81, 2.56], [7.37, 9.087, 10.421], [2.408, 8.262, 8.249], [10.181, 9.775, 1.679], [5.912, 3.317, 1.607], [7.833, 0.853, 2.463], [3.85, 5.506, 0.6], [0.812, 4.887, 1.806], [1.964, 10.308, 10.345], [5.935, 10.571, 5.015], [4.617, 5.951, 8.002], [3.502, 4.99, 3.327], [4.354, 7.211, 5.375], [10.227, 8.923, 9.094], [4.495, 0.017, 9.853], [1.382, 7.709, 3.168], [2.18, 2.533, 1.977], [6.129, 1.585, 7.21], [7.355, 4.773, 6.828], [6.428, 5.042, 4.302], [4.567, 9.683, 7.303], [1.011, 2.674, 10.399], [6.857, 7.436, 5.571], [9.768, 7.008, 0.162], [7.208, 6.969, 8.711], [0.35, 0.615, 4.702], [4.434, 3.882, 6.298], [1.011, 0.043, 7.63], [2.216, 10.486, 2.203], [8.358, 2.087, 5.005], [8.655, 4.028, 10.659], [4.815, 8.175, 10.178], [9.975, 7.074, 6.629], [2.36, 7.767, 0.538], [2.215, 4.948, 9.142], [0.616, 2.931, 7.356], [4.499, 8.248, 2.215], [1.317, 8.552, 5.694], [9.191, 6.941, 3.34], [3.719, 2.886, 10.207], [1.889, 5.85, 5.972], [7.78, 9.608, 7.586], [9.685, 4.813, 8.492], [3.209, 1.565, 7.407], [2.998, 0.405, 5.0], [4.781, 0.342, 1.904]], "Zn": [[5.139, 3.963, 3.263], [6.231, 7.936, 0.939], [3.352, 1.357, 3.128], [9.816, 0.034, 8.541], [2.969, 4.494, 5.096], [7.045, 2.114, 8.76], [5.361, 8.852, 5.626], [6.264, 10.501, 3.114], [8.676, 7.872, 9.491], [9.319, 0.855, 3.839], [8.472, 8.264, 6.268], [0.486, 8.516, 7.447], [9.099, 8.916, 3.14], [5.708, 4.899, 0.486], [2.829, 7.534, 6.44]], "Zr": [[1.38, 1.508, 6.166], [2.919, 10.373, 8.424], [7.731, 5.104, 8.787], [0.905, 1.026, 0.984], [0.473, 3.494, 3.243], [4.671, 1.402, 5.853], [2.277, 4.062, 0.456], [5.574, 5.79, 6.252], [3.685, 9.541, 0.844]]}}, "structure_relaxed_by_dft": {"cubic_cell_side_angstrom": 10.674, "positions_angstrom": {"In": [[6.995, 6.931, 3.492], [3.989, 3.801, 8.327], [8.303, 4.139, 5.0], [0.594, 5.036, 7.276], [3.333, 6.78, 9.5], [5.122, 1.723, 0.372], [7.941, 2.758, 1.524], [0.477, 8.486, 0.309], [10.025, 2.835, 9.161], [1.601, 9.678, 4.04], [9.218, 5.633, 1.51], [7.749, 0.554, 6.221], [8.358, 10.524, 0.711], [0.244, 6.794, 4.743], [3.039, 6.724, 2.361], [6.032, 9.214, 8.764]], "O": [[1.801, 2.962, 4.697], [9.896, 0.884, 10.365], [8.783, 1.6, 7.968], [6.941, 6.149, 1.406], [4.77, 2.291, 4.056], [10.316, 1.928, 2.331], [8.795, 9.727, 4.914], [6.104, 3.911, 9.307], [8.918, 4.054, 2.868], [10.363, 4.681, 4.928], [7.119, 1.427, 10.558], [7.166, 8.822, 2.561], [7.367, 9.068, 10.409], [2.404, 8.252, 8.241], [10.175, 9.777, 1.681], [5.894, 3.318, 1.589], [7.834, 0.864, 2.471], [3.817, 5.48, 0.545], [0.821, 4.894, 1.792], [1.963, 10.297, 10.33], [5.933, 10.583, 5.019], [4.588, 5.934, 7.98], [3.476, 4.965, 3.29], [4.367, 7.204, 5.317], [10.222, 8.914, 9.1], [4.489, 0.012, 9.844], [1.349, 7.686, 3.169], [2.201, 2.521, 1.929], [6.108, 1.586, 7.206], [7.343, 4.772, 6.818], [6.428, 5.049, 4.304], [4.559, 9.65, 7.297], [0.98, 2.668, 10.372], [6.858, 7.435, 5.585], [9.759, 6.977, 0.143], [7.176, 6.965, 8.696], [0.354, 0.602, 4.689], [4.447, 3.857, 6.267], [1.001, 0.029, 7.615], [2.208, 10.476, 2.207], [8.376, 2.111, 5.017], [8.621, 4.03, 10.651], [4.806, 8.166, 10.169], [9.984, 7.059, 6.667], [2.349, 7.757, 0.545], [2.147, 4.963, 9.061], [0.612, 2.94, 7.347], [4.49, 8.22, 2.205], [1.333, 8.526, 5.693], [9.167, 6.935, 3.364], [3.685, 2.861, 10.158], [1.931, 5.841, 5.981], [7.771, 9.611, 7.587], [9.67, 4.805, 8.478], [3.197, 1.574, 7.391], [3.001, 0.384, 5.014], [4.779, 0.332, 1.897]], "Zn": [[5.151, 3.975, 3.258], [6.218, 7.932, 0.936], [3.336, 1.36, 3.133], [9.781, 0.018, 8.529], [2.967, 4.464, 5.076], [7.025, 2.09, 8.761], [5.364, 8.856, 5.616], [6.253, 10.514, 3.12], [8.665, 7.86, 9.46], [9.321, 0.877, 3.829], [8.48, 8.25, 6.289], [0.494, 8.52, 7.443], [9.103, 8.915, 3.163], [5.69, 4.907, 0.481], [2.869, 7.54, 6.43]], "Zr": [[1.361, 1.512, 6.164], [2.914, 10.367, 8.409], [7.721, 5.099, 8.78], [0.885, 1.013, 0.981], [0.48, 3.522, 3.251], [4.658, 1.433, 5.835], [2.257, 4.032, 0.448], [5.573, 5.787, 6.232], [3.678, 9.54, 0.848]]}}, "run_times": ["r²SCAN response to a field in our DFT code, 4 runs (97 to 100 atoms): 26 to 34 s each on one H100."]}